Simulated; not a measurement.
{"series": "Al adatoms at steps of Co", "what_changes": "the step", "about": "These values are gathered from the members' own records, and the series may have further members that aren't given here. A pair of members is compared in the methods that have both. The methods disagree on it if two put it in opposite orders, each by more than any stated margin, and it's otherwise too close to tell if one is within that margin. Signs are counted likewise. A percentage is null where the mean size is within the margin. Agreement between methods doesn't show that they're right.", "quantities": [{"quantity": "barrier for hopping along the step's foot, in eV", "methods_and_checks": ["Plane-wave PAW in the DFT code. Sites and paths were searched on a learned potential that was corrected to each member's first method, and were converged in every semilocal one, while any hybrid's values are single points. The steps lie only four to six rows apart, and wider terraces weren't tried. That, the slab's thinness and its k-mesh can each move a small value by a large part of itself. A barrier for hopping is the highest saddle on the lowest route that was found from the adatom's lowest site to a copy of it, less that site's energy. Against 5 measured barriers along steps, r²SCAN+rVV10's median error is 35% (0.27 eV), and against 10 measured Ehrlich–Schwoebel barriers it is 0.15 eV (120% of their mean size), with 0.68 eV the worst. PBEsol's are 39% and 136%, and RPBE's 30% and 98%. Always guessing the median measured value would err by 18% and 0.05 eV (44%), so both miss our marks. It was noticed afterwards that one measured descent probably counts from a trap at the step's brink. Counted so, r²SCAN+rVV10's median error falls to 0.10 eV (85%), which still misses. Real steps have kinks, at which descent can be easier."], "members": [{"member": "a B step (with a triangular microfacet) of Co(0001)", "note": "Its own record lists a doubt.", "RPBE": 0.195, "r²SCAN+rVV10": 0.183}, {"member": "a B step (with a triangular microfacet) of fcc Co(111)", "RPBE": 0.205, "r²SCAN+rVV10": 0.275}, {"member": "a close-packed step of fcc Co(100)", "note": "Its own record lists a doubt.", "RPBE": 0.32, "r²SCAN+rVV10": 0.349}, {"member": "an A step (with a square microfacet) of Co(0001)", "RPBE": 0.312, "r²SCAN+rVV10": 0.226}, {"member": "an A step (with a square microfacet) of fcc Co(111)", "RPBE": 0.287, "r²SCAN+rVV10": 0.303}], "agreement": {"margin": 0.02, "r²SCAN+rVV10 against RPBE": {"on_each_member's_sign": {"agree": 5, "disagree": 0}, "on_each_pair's_order": {"agree": 6, "disagree": 2, "too_close_to_tell": 2}, "mean_difference": 0.0034, "mean_absolute_difference_as_percent_of_the_mean_size": 16.1, "mean_absolute_difference_in_changes_between_members_as_percent_of_their_mean_size": 98.9}}}, {"quantity": "Ehrlich–Schwoebel barrier, by a hop, in eV", "methods_and_checks": ["Plane-wave PAW in the DFT code. Sites and paths were searched on a learned potential that was corrected to each member's first method, and were converged in every semilocal one, while any hybrid's values are single points. The steps lie only four to six rows apart, and wider terraces weren't tried. That, the slab's thinness and its k-mesh can each move a small value by a large part of itself. An Ehrlich–Schwoebel barrier is the descent's saddle less that of the terrace's hop. Against 5 measured barriers along steps, r²SCAN+rVV10's median error is 35% (0.27 eV), and against 10 measured Ehrlich–Schwoebel barriers it is 0.15 eV (120% of their mean size), with 0.68 eV the worst. PBEsol's are 39% and 136%, and RPBE's 30% and 98%. Always guessing the median measured value would err by 18% and 0.05 eV (44%), so both miss our marks. It was noticed afterwards that one measured descent probably counts from a trap at the step's brink. Counted so, r²SCAN+rVV10's median error falls to 0.10 eV (85%), which still misses. Real steps have kinks, at which descent can be easier."], "members": [{"member": "a B step (with a triangular microfacet) of Co(0001)", "note": "Its own record lists a doubt.", "RPBE": 0.53, "r²SCAN+rVV10": 0.565}, {"member": "a B step (with a triangular microfacet) of fcc Co(111)", "RPBE": 0.488, "r²SCAN+rVV10": 0.674}, {"member": "a close-packed step of fcc Co(100)", "note": "Its own record lists a doubt.", "RPBE": 0.328, "r²SCAN+rVV10": 0.252}, {"member": "an A step (with a square microfacet) of Co(0001)", "RPBE": 0.497, "r²SCAN+rVV10": 0.601}, {"member": "an A step (with a square microfacet) of fcc Co(111)", "RPBE": 0.479, "r²SCAN+rVV10": 0.648}], "agreement": {"margin": 0.02, "r²SCAN+rVV10 against RPBE": {"on_each_member's_sign": {"agree": 5, "disagree": 0}, "on_each_pair's_order": {"agree": 4, "disagree": 3, "too_close_to_tell": 3}, "mean_difference": 0.0836, "mean_absolute_difference_as_percent_of_the_mean_size": 24.5, "mean_absolute_difference_in_changes_between_members_as_percent_of_their_mean_size": 155.9}}}, {"quantity": "Ehrlich–Schwoebel barrier, by exchange, in eV", "methods_and_checks": ["Plane-wave PAW in the DFT code. Sites and paths were searched on a learned potential that was corrected to each member's first method, and were converged in every semilocal one, while any hybrid's values are single points. The steps lie only four to six rows apart, and wider terraces weren't tried. That, the slab's thinness and its k-mesh can each move a small value by a large part of itself. An Ehrlich–Schwoebel barrier is the descent's saddle less that of the terrace's hop. Against 5 measured barriers along steps, r²SCAN+rVV10's median error is 35% (0.27 eV), and against 10 measured Ehrlich–Schwoebel barriers it is 0.15 eV (120% of their mean size), with 0.68 eV the worst. PBEsol's are 39% and 136%, and RPBE's 30% and 98%. Always guessing the median measured value would err by 18% and 0.05 eV (44%), so both miss our marks. It was noticed afterwards that one measured descent probably counts from a trap at the step's brink. Counted so, r²SCAN+rVV10's median error falls to 0.10 eV (85%), which still misses. Real steps have kinks, at which descent can be easier."], "members": [{"member": "a B step (with a triangular microfacet) of Co(0001)", "note": "Its own record lists a doubt.", "RPBE": 0.332, "r²SCAN+rVV10": 0.086}, {"member": "a B step (with a triangular microfacet) of fcc Co(111)", "RPBE": 0.28, "r²SCAN+rVV10": 0.249}, {"member": "a close-packed step of fcc Co(100)", "note": "Its own record lists a doubt.", "RPBE": 0.239, "r²SCAN+rVV10": 0.261}, {"member": "an A step (with a square microfacet) of Co(0001)", "RPBE": 0.401, "r²SCAN+rVV10": 0.3}, {"member": "an A step (with a square microfacet) of fcc Co(111)", "RPBE": 0.315, "r²SCAN+rVV10": 0.378}], "agreement": {"margin": 0.02, "r²SCAN+rVV10 against RPBE": {"on_each_member's_sign": {"agree": 5, "disagree": 0}, "on_each_pair's_order": {"agree": 5, "disagree": 3, "too_close_to_tell": 2}, "mean_difference": -0.0586, "mean_absolute_difference_as_percent_of_the_mean_size": 29.5, "mean_absolute_difference_in_changes_between_members_as_percent_of_their_mean_size": 197.1}}}, {"quantity": "energy at the step's foot, from the terrace, in eV", "methods_and_checks": ["Plane-wave PAW in the DFT code. Sites and paths were searched on a learned potential that was corrected to each member's first method, and were converged in every semilocal one, while any hybrid's values are single points. The steps lie only four to six rows apart, and wider terraces weren't tried. That, the slab's thinness and its k-mesh can each move a small value by a large part of itself. It is negative where the step's foot binds the adatom more strongly than the terrace does. It wasn't checked against measurements."], "members": [{"member": "a B step (with a triangular microfacet) of Co(0001)", "note": "Its own record lists a doubt.", "RPBE": -0.572, "r²SCAN+rVV10": -0.632}, {"member": "a B step (with a triangular microfacet) of fcc Co(111)", "RPBE": -0.607, "r²SCAN+rVV10": -0.732}, {"member": "a close-packed step of fcc Co(100)", "note": "Its own record lists a doubt.", "RPBE": -0.491, "r²SCAN+rVV10": -0.743}, {"member": "an A step (with a square microfacet) of Co(0001)", "RPBE": -0.74, "r²SCAN+rVV10": -0.73}, {"member": "an A step (with a square microfacet) of fcc Co(111)", "RPBE": -0.764}]}, {"quantity": "adsorption energy at the step's foot, in eV", "methods_and_checks": ["Plane-wave PAW in the DFT code. Sites and paths were searched on a learned potential that was corrected to each member's first method, and were converged in every semilocal one, while any hybrid's values are single points. The steps lie only four to six rows apart, and wider terraces weren't tried. That, the slab's thinness and its k-mesh can each move a small value by a large part of itself. An adsorption energy is from the clean slab and the free atom, and is negative where the atom binds. Against 26 measured adsorption energies of metal atoms, nearly all on metals, r²SCAN+rVV10's median error is 26% (0.53 eV; always guessing the measured median gives 15%), and it binds too strongly in 21. That misses our mark of 10%."], "members": [{"member": "a B step (with a triangular microfacet) of Co(0001)", "note": "Its own record lists a doubt.", "RPBE": -3.81, "r²SCAN+rVV10": -4.52}, {"member": "a B step (with a triangular microfacet) of fcc Co(111)", "RPBE": -3.834, "r²SCAN+rVV10": -4.712}, {"member": "a close-packed step of fcc Co(100)", "note": "Its own record lists a doubt.", "RPBE": -4.007, "r²SCAN+rVV10": -4.684}, {"member": "an A step (with a square microfacet) of Co(0001)", "RPBE": -3.949, "r²SCAN+rVV10": -4.57}, {"member": "an A step (with a square microfacet) of fcc Co(111)", "RPBE": -3.997, "r²SCAN+rVV10": -4.568}], "agreement": {"margin": 0.02, "r²SCAN+rVV10 against RPBE": {"on_each_member's_sign": {"agree": 5, "disagree": 0}, "on_each_pair's_order": {"agree": 5, "disagree": 3, "too_close_to_tell": 2}, "mean_difference": -0.691, "mean_absolute_difference_as_percent_of_the_mean_size": 17.6, "mean_absolute_difference_in_changes_between_members_as_percent_of_their_mean_size": 126.2}}}]}